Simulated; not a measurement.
{"formula": "WB4", "space_group": "P6_3/mmc", "property": "the elastic constants, and the bulk, shear and Young's moduli", "method": {"name": "small strains, starting from the crystal as relaxed in rev-vdW-DF2", "program": "VASP 6.6.1", "run_in": "rev-vdW-DF2", "as_run": ["VASP strained the relaxed crystal, in rev-vdW-DF2."], "in_general": "The cell is strained slightly along each independent direction, its atoms are relaxed, and the elastic constants are read from the stresses, in the ground state's own method and magnetic order. The moduli are Hill's means for a dense polycrystal at 0 K. They say how a perfect crystal gives at first, and nothing of when it yields or breaks. Our DFT code, VASP or ABINIT gives the forces and stresses, and our own scripts fit the constants to them. Outside our DFT code they also relax the atoms, and they correct VASP's stress for its cutoff.", "caveats": ["Two compounds called WB₄ have this group. This is the stoichiometric one, made under high pressure, and a model of the usual one, which is about WB₄.₂, is calculated apart."]}, "notes": ["VASP strained the relaxed crystal, in rev-vdW-DF2."], "values": {"bulk_modulus_in_GPa": 297, "shear_modulus_in_GPa": 209, "Young's_modulus_in_GPa": 507}, "structure": {"cell": {"a": 2.95, "c": 10.992}, "sites": [["W", "2c", "1/3", "2/3", 0.25], ["B", "4f", "1/3", "2/3", 0.0458], ["B", "4f", "1/3", "2/3", 0.611]], "relaxed_in": "rev-vdW-DF2", "starting_structure": "a calculated one from the Open Quantum Materials Database"}, "notes_on_the_results": {"notes": ["Elastic constants in GPa (atoms relaxed under strains of about 2%, x along a and y in the plane of a and b): C₁₁ = 557, C₁₂ = 123, C₁₃ = 105, C₃₃ = 969, C₄₄ = 151.", "A polycrystal, by Hill's mean: bulk modulus 297 GPa, shear modulus 209 GPa, Young's modulus 507 GPa, Poisson's ratio 0.22."]}, "run_times": {"this_calculation": ["The learned potential PET-OMat, finite-difference Hessian to precondition DFT's relaxation, 4 runs (10 atoms): 7 to 8 s each on 4 vCPUs (AMD EPYC), summing to 30 s.", "VASP, rev-vdW-DF2 relaxation in a fixed cell for the elastic constants, 4 runs (10 atoms, 2,166 k-points): from 2.1 min (2 steps) to 18 min (5 steps) on 16 vCPUs (AMD EPYC), summing to 36 min.", "Together these used 9.5 vCPU-hours."]}}